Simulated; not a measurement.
{"formula": "NaFeGe2O6", "space_group": "C2/c", "property": "altermagnetism and spin splitting", "method": {"name": "r²SCAN+U (U = 2.5 eV on Fe)", "program": "dft", "known_error": "Its classing of a given order agreed with a second analysis for all 137 antiferromagnets in our tests, so it is as sure as the calculated order and structure."}, "notes": ["These values belong to the calculated collinear order, which may well not be the real one, and another order would have others.", "The remaining notes are on the crystal's structure and ground state.", "In our tests on oxides, the gap in r²SCAN with a U missed measured ones by 0.5 eV on average, and was about as often too wide as too narrow.", "r²SCAN+U can choose the wrong magnetic order, or give one to a crystal that really has none."], "structure": {"cell": {"a": 10.042, "b": 8.911, "c": 5.522, "beta": 107.65}, "sites": [["Na", "4e", 0, 0.1994, 0.25], ["Fe", "4e", 0, 0.5969, 0.25], ["Ge", "8f", 0.2121, 0.0938, 0.7698], ["O", "8f", 0.1053, 0.4187, 0.1308], ["O", "8f", 0.1382, 0.0078, 0.985], ["O", "8f", 0.1426, 0.2713, 0.6973]], "relaxed_in": "r²SCAN+U (U = 2.5 eV on Fe)", "starting_structure": "a calculated one from the Materials Project"}, "values": {"is_altermagnet": false, "largest_spin_moment_within_a_sphere_μB": 3.98}, "measured": ["Measured: ordered moment 4.09 μB (single crystal, for Fe, single-crystal neutron diffraction).", "Measured: ordered moment 3.857 μB (for Fe, 1.5 K, neutron powder diffraction)."], "ground_state": {"method": "r²SCAN+U", "program": "dft", "energy_above_hull_meV_per_atom": 0, "magnetic_order": "antiferromagnetic"}, "notes_on_the_results": {"notes": ["In the calculated order, spins are opposed in all of the Fe–Fe pairs at 3.26 Å. The real crystal's pattern can be another.", "It isn't an altermagnet, since a translation takes one spin's atoms to the other's, which makes the two spins' bands the same at every k-point. None of the orders that were searched is one."]}}